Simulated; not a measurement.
{"formula": "LaBiAl2O6", "space_group": "Imm2", "property": "surface energy and band edges", "of": {"face": "(0 1 1)", "terminations": ["2 O, with Bi at 0.23 Å beneath it as cut", "O, with Al at 0.88 Å beneath it as cut"]}, "method": {"name": "r²SCAN on a slab", "program": "dft"}, "notes": ["The slab's two sides differ, so its energy and stress are their means, and any pair of numbers is in the order of the terminations.", "The slab is bare and stoichiometric. A learned potential (PET-OMat) chose its cut.", "The values leave out spin–orbit coupling.", "The remaining notes are on the crystal's structure and ground state.", "With spin–orbit coupling a gap in r²SCAN is usually too narrow, so it needn't be nearer the real one than the gap without."], "caution": "Some of these results are doubtful; see the notes after them.", "structure": {"cell": {"a": 5.377, "b": 7.542, "c": 5.423}, "sites": [["La", "2a", 0, 0, 0], ["Bi", "2b", 0, 0.5, 0.0525], ["Al", "4d", 0, 0.2464, 0.4907], ["O", "2a", 0, 0, 0.4446], ["O", "2b", 0, 0.5, 0.4931], ["O", "8e", 0.2455, 0.273, 0.2273]], "relaxed_in": "r²SCAN", "starting_structure": "a calculated one, made by putting other elements into a structure from the Materials Project or the Crystallography Open Database and relaxing it with the learned potential PET-OMat", "slab": {"atoms": 50, "thickness_A": 22.0, "surface_cell": {"a": 5.37, "b": 5.37, "gamma": 119.9}}}, "values": {"mean_surface_energy_J_per_m2": null, "ionisation_energy_eV": null, "electron_affinity_eV": null}, "ground_state": {"method": "r²SCAN", "program": "dft", "energy_above_hull_meV_per_atom": 34, "magnetic_order": "none"}, "notes_on_the_results": {"notes": ["Those differ slightly, which adds to the error of any difference between the runs, and can by itself fail a check.", "As cut, the slab has an electric field inside, from a polar cut or from charge that passes between its sides, and it wasn't relaxed. Another termination of this face needn't have one. Such a field tilts a slab's levels, and makes its energy depend on its thickness. So its figures are unreliable, and none is given as a value.", "The cut breaks 12.0 Al–O (1.88 Å) and 12.0 La–O (2.74 to 3.01 Å) bonds per nm², besides 20.0 Bi–O (2.75 to 3.04 Å) contacts, for the two new faces together.", "The remaining notes are on the crystal's structure and ground state.", "The crystal's relaxation began in space group Cm with 10 atoms in the primitive cell, and ended within 0.03 Å of the higher symmetry of space group Imm2.", "Without spin–orbit coupling, a wide gap in r²SCAN of an oxide of Bi is typically within about 10% of the measured edge of absorption."], "on_the_method": {"known_error": "None applies, since it gives no value."}}, "run_times": {"this_property": ["The learned potential PET-OMat, first guess at the structure, which DFT may not use (10 atoms): 8 s on 4 vCPUs (Intel Xeon).", "The learned potential PET-OMat, screening and relaxations of candidate slabs, 5 runs (at most 128 atoms): from 1.7 min (1 face) to 8.6 min (12 faces) on 16 vCPUs, summing to 18 min.", "r²SCAN single point, 2 runs (50 atoms, cell with vacuum): 37 s (16 k-points) and 2.6 min (121 k-points) on 16 vCPUs (AMD EPYC).", "r²SCAN single point, 5 runs: from 8 s to 19 s (both of those: 10 atoms, 132 k-points) on 4 vCPUs, summing to 67 s.", "r²SCAN single point, 19 runs: from 11 s (20 atoms, 88 k-points) to 3.9 min (80 atoms, 60 k-points, cell with vacuum) on 16 vCPUs, summing to 22 min.", "r²SCAN relaxation in a fixed cell, 6 runs (cell with vacuum): from 31 s (60 atoms, 6 k-points, 9 steps) to 2.3 min (160 atoms, 3 k-points, 10 steps) on 16 vCPUs, summing to 8.4 min.", "r²SCAN single point with band energies, 3 runs (bands at 22 k-points, cell with vacuum): from 2.0 min (100 atoms, 12 k-points) to 5.6 min (160 atoms, 8 k-points) on 16 vCPUs (AMD EPYC), summing to 13 min.", "r²SCAN single point with band energies, 2 runs (10 atoms, bands at 1 k-point): 6 s (48 k-points) and 6 s (4×4×4 k-mesh) on 4 vCPUs (AMD EPYC).", "HSE06 single point with band energies (10 atoms, 48 k-points, bands at 5 k-points): 9 s on 16 vCPUs (AMD EPYC).", "HSE06 single point, 2 runs (cell with vacuum): 1.7 min (60 atoms, 6 k-points) and 2.7 min (100 atoms, 3 k-points) on 16 vCPUs.", "Together these used 18 vCPU-hours.", "These runs were for 7 cuts of its faces together."]}}